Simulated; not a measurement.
{"formula": "Ba2YTaO6", "space_group": "Fm-3m", "property": "the electronic and static permittivities, Born charges and optical vibrations at Γ", "method": {"name": "the dielectric response, starting from the crystal as relaxed in r²SCAN+rVV10", "program": "our DFT code", "run_in": "r²SCAN+rVV10", "as_run": ["Our DFT code calculated the response to a field by perturbation theory in r²SCAN, and the vibrations at Γ from displacements in r²SCAN+rVV10, for the relaxed crystal."], "by_quantity": ["birefringence: r²SCAN, of the electrons alone, at long wavelengths; in size", "electronic permittivity: r²SCAN", "refractive index: r²SCAN, of the electrons alone, at long wavelengths"], "in_general": "Perturbation theory gives the electronic permittivity and, except in most magnets, the Born charges. Where it can't take the ground state's functional, another stands in. Harmonic vibrations give the ions' part. Against measurements, r²SCAN's electronic permittivity was typically 5% off (HSE06's 2%), at worst 31% high or 66% low, and the top frequency 3%. Across 120 crystals, r²SCAN's static permittivity was typically 4% off below 20, and 21% above. Our DFT code gives the electrons' response and force constants. A repeat uses VASP. Our own scripts take slopes where runs give only forces or Berry phases, impose symmetry and sum rules, find the modes, and apply Gonze and Lee's formulas."}, "notes": ["Our DFT code calculated the response to a field by perturbation theory in r²SCAN, and the vibrations at Γ from displacements in r²SCAN+rVV10, for the relaxed crystal."], "caution": "Some of these results are doubtful; see the notes after them.", "structure": {"cell": {"a": 8.433}, "sites": [["Ba", "8c", 0.25, 0.25, 0.25], ["Y", "4a", 0, 0, 0], ["Ta", "4b", 0.5, 0.5, 0.5], ["O", "24e", 0.2641, 0, 0]], "relaxed_in": "r²SCAN+rVV10", "starting_structure": "a calculated one from the Materials Project"}, "values": {"electronic_permittivity": "4.26 (in r²SCAN)", "static_permittivity": null, "refractive_index": "2.064 (in r²SCAN)", "birefringence": "0 (in r²SCAN)", "lowest_optical_vibration_at_Γ_in_cm⁻¹": -78, "highest_vibration_at_Γ_without_the_longitudinal_shift_in_cm⁻¹": 836, "highest_vibration_at_Γ_with_the_longitudinal_shift_in_cm⁻¹": 836}, "notes_on_the_results": {"notes": ["Electronic permittivity ε∞, with the ions held: 4.26. Well below the gap and above the vibrations, the mean gives a refractive index of 2.064.", "Born charges in e, as means over directions: Ba +2.73, Y +4.63, Ta +6.62, O −2.78 (principal values −4.46, −1.95 and −1.95).", "The static permittivity is too unsure to count as a result. A vibration at Γ is imaginary, at 78i cm⁻¹, so in r²SCAN+rVV10 the crystal would distort, unless zero-point motion or heat holds it. The ions' response holds only at a minimum. Moving the atoms along the vibration at 78i cm⁻¹ would lower the space group to I4/m, R-3 or C2/m, or further, depending on how its components are combined. As calculated, the static permittivity would be 40.9.", "Optical vibrations at Γ, without the longitudinal shift, in cm⁻¹: 78i (×3), 96* (×3), 97 (×3), 186 (×3), 206* (×3), 264* (×3), 378 (×3), 549* (×3), 592 (×2), 836. Those marked * are infrared-active. The lowest one's kinetic energy is 100% O, and the highest one's 100% O. With the field that a long polar wave brings, the polar vibrations reach 711 cm⁻¹ at most, so the highest frequency is still the 836 of one that isn't polar."], "on_the_method": {"caveats": ["The static permittivity is too unsure to count as a result. A vibration at Γ is imaginary, at 78i cm⁻¹, so in r²SCAN+rVV10 the crystal would distort, unless zero-point motion or heat holds it."]}}, "run_times": {"this_calculation": ["Our DFT code, r²SCAN+rVV10 finite-difference Γ-point phonons with their ground state (10 atoms, 4×4×4 k-mesh): 12 s on 16 vCPUs (AMD EPYC).", "Our DFT code, r²SCAN DFPT permittivity and Born charges with their ground state (10 atoms, 4×4×4 k-mesh, 4×4×4 k-mesh for the density and further k-points of its own for the field's response): 15 s on 4 vCPUs (Intel Xeon).", "Together these used 4.2 vCPU-minutes."]}}